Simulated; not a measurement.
{"formula": "MgCdGe2As4", "space_group": "I-4", "property": "point defect", "of": {"defect": "C on As's site"}, "method": {"name": "DD-RSH-CAM supercell at one k-point, with the atoms held where r²SCAN+rVV10 left them after a search in PBEsol, and corrected for its size", "program": "VASP 6.6.1, with our DFT code for the band gap and the permittivities, and pydefect 0.10.1 for the correction", "known_error": "Four deep acceptors' levels were 0.4 to 1.2 eV deeper than measured."}, "notes": ["Charges from +1 to −1 were calculated, in a supercell of 48 atoms whose images lie 10.9 Å apart. There, at one mean-value k-point, away from Γ, VASP relaxed ten defect structures with PBEsol, and then, with r²SCAN+rVV10, the best at each charge that the defect held. A relaxation stops, often at its first step in the second functional, once it is predicted to gain under 4 meV more in the first or 8 meV in the second, and that gain is counted. One that runs out of steps may have up to 50 meV left. The size correction (after Kumagai and Oba) uses a static permittivity of 13.7 to 13.9 by axis.", "Only the nearest neighbours are listed, so longer bonds may be left out.", "A shallow level's depth isn't the hybrid's own, since the model takes its mass and permittivity from the study in r²SCAN."], "caution": "Some of these results are doubtful; see the notes after them.", "values": {"host_band_gap_eV": 1.24, "stable_charges": [0, -1], "transition_levels": [{"charges": "0/-1", "above_valence_band_eV": 0.02, "below_conduction_band_eV": 1.22, "kind": "shallow acceptor"}]}, "structure": {"cell": {"a": 5.949, "c": 11.142}, "sites": [["Mg", "2a", 0, 0, 0], ["Cd", "2c", 0, 0.5, 0.25], ["Ge", "2b", 0, 0, 0.5], ["Ge", "2d", 0, 0.5, 0.75], ["As", "8g", 0.2232, 0.2532, 0.6232]], "relaxed_in": "r²SCAN+rVV10", "starting_structure": "a calculated one from the Open Quantum Materials Database"}, "ground_state": {"method": "r²SCAN+rVV10", "program": "our DFT code", "energy_above_hull_meV_per_atom": 6, "magnetic_order": "none"}, "notes_on_the_results": {"notes": ["VASP then ran DD-RSH-CAM on two of the defect's structures and on the perfect cell, with the atoms held. Those are the states that were stable in r²SCAN or might become so, and the hybrid hasn't tested any other charge. The valence-band top is the perfect cell's highest level, moved by r²SCAN's step from its k-point to the true top, and the gap of 1.2 eV is DD-RSH-CAM's by our DFT code. DD-RSH-CAM's share of exact exchange falls from 100% at short range to 9% at long range, which is the inverse of the crystal's electronic permittivity, and is half way between at 0.4 Å.", "As the Fermi level rises through the gap, the defect's charge goes from 0 to −1. (0/−1) is shallow: no deeper state of its hole was found, and a hydrogen-like model with a calculated band mass of 0.33 free-electron masses binds it by roughly 0.024 eV. No positive state was found to be stable in the gap.", "Counting from the valence-band top, the study from r²SCAN+rVV10's energies, in HSE06's gap of 1.1 eV, has (0/−1) shallow, about 0.024 eV from the valence-band top by a hydrogen-like model.", "At a charge of −1, it has 2 Ge at 1.97 Å, 1 Mg at 2.18 Å and 1 Cd at 2.29 Å, where As had 2 Ge at 2.43 Å, 1 Mg at 2.60 Å and 1 Cd at 2.64 Å.", "In DD-RSH-CAM some of the charge is in a band at a charge of 0, so that state is left out.", "These further numbers aren't settled. A state at a charge of 0 isn't counted, since some of the charge is in a band. If it is counted, then by DD-RSH-CAM's own states, at 0 and −1, (0/−1) lies 0.03 eV above the valence-band top. The energy of so spread a hole depends on the cell. At its one k-point, the perfect crystal's highest filled level lies 0.33 eV below the valence-band top, and the hole gains up to 0.15 eV by exchange with itself.", "The remaining notes are on the crystal's structure and ground state.", "At its size, the gap in r²SCAN+rVV10 is typically 20 to 40% too narrow, by our tests, and can be under half the real one."]}, "run_times": {"this_property": ["Our DFT code, r²SCAN DFPT permittivity and Born charges with their ground state (8 atoms, 200 k-points, further k-points of its own for the field's response): 5.0 min on 4 vCPUs (Intel Xeon 6975P-C).", "Our DFT code, RPA@r²SCAN dielectric matrix at one q-point with its ground state (8 atoms, 4 k-points, 823 empty bands, 150 eV screening cutoff): 17 s on 16 vCPUs (AMD EPYC).", "Our DFT code, DD-RSH-CAM single point (8 atoms, 75 k-points): 48 s on 16 vCPUs (AMD EPYC).", "Our DFT code, DD-RSH-CAM's screened stand-in single point with band energies (8 atoms, 75 k-points, bands at 2 k-points): 77 s on 16 vCPUs (AMD EPYC).", "Our DFT code, r²SCAN single point, 2 runs (8 atoms): 10 s (4×4×4 k-mesh) and 13 s (200 k-points) on 4 vCPUs.", "Our DFT code, r²SCAN single point with band energies, 3 runs (8 atoms): from 9 s (128 k-points, bands at 3 k-points) to 23 s (128 k-points, bands at 97 k-points) on 4 vCPUs, summing to 45 s.", "Our DFT code, HSE06 single point with band energies (8 atoms, 75 k-points, bands at 2 k-points): 60 s on 16 vCPUs (AMD EPYC).", "Our DFT code, r²SCAN DFPT Γ-point phonons, permittivity and Born charges with their ground state (8 atoms, 200 k-points, further k-points of its own for the field's response): 2.7 min on 16 vCPUs (AMD EPYC).", "pydefect, finite-size charge corrections, 10 runs: 1 to 3 s each on 4 vCPUs, summing to 20 s.", "Its runs, timed or not, include those on the perfect crystal, and the semilocal search for the defect's structures."]}}